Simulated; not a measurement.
{"material": "amorphous SiO₂/largely crystalline HfO₂ with an oxide layer of 75% Ba and 25% Ag", "family": "dipole layers between amorphous silica and largely crystalline hafnia", "design": {"dopant": "Ba", "codopant": "Ag", "share": 25}, "added_cations_1e14_per_cm2": {"Ag": 1.81, "Ba": 5.44}, "method": "Learned potentials made this structure. NEP89 quenched the two films, and PET-MAD relaxed them, and then, with every mass set to 25 u, melted the middle of the stack at 5000 K, held it at 3200 K for 4.5 ps, cooled it to 1400 K in 9 ps and then to 100 K, and relaxed it. r²SCAN at 500 eV (PAW, Γ point, dipole correction) then relaxed it for up to 12 steps, towards 0.12 eV/Å. Atoms tagged 0 stayed where the potentials put them, and those tagged 2 moved as one body. The undoped stacks' and crystalline oxides' values were calculated beforehand in the DFT code, with the same PAW files. A threshold shift is the vacuum step of a blank, which is the same stack with a layer of HfO₂, less this stack's.", "check_against_measurements": "This method missed its check: for six elements, differences between mean shifts were 0.32 V off, where 0.25 was allowed and predicting no change gives 0.44. That supports a large change's direction, and not its size. The other quantities are unchecked. No measured shift was compared for Ag. No measured shift was compared for Ba.", "limits": "There is no silicon channel, gate metal or fixed charge, and the layer was put at the interface by hand. The potentials have no explicit long-range electrostatics. PET-MAD's energies favour large dipoles more than r²SCAN's do, so it probably exaggerates differences between layers. The slab's free faces can set its gap. The melt's height is fixed by an assumed volume for each oxide, which the added thickness mostly repeats.", "note": "This is one small glass. Its step scatters from glass to glass by 0.6 to 1.2 V, depending on the layer, so only the mean of many is a prediction. A state's shares are as the DFT code divides it among the atoms, and another division would give other shares.", "zero_of_the_shifts": "The blank only adds HfO₂ to HfO₂, which should shift nothing, yet its vacuum step lies 0.26 ± 0.05 V from that of the stack with no layer, for an unknown cause. So the zero of these shifts is unsure by about that much, and those from the blank were mostly more negative than the measured ones.", "threshold_shift_of_all_cells_V": {"mean": -1.365, "standard_error": 0.095, "cells": 126, "mean_from_the_stack_with_no_layer": -1.102}, "r2SCAN": {"vacuum_step_hafnia_less_silica_eV": 0.639, "slab_gap_eV": 2.869, "highest_filled_state_shares": {"O": 0.89, "Si": 0.02, "Hf": 0.02, "Ba": 0.01, "Ag": 0.05}, "lowest_empty_state_shares": {"O": 0.57, "Si": 0.12, "Hf": 0.0, "Ba": 0.01, "Ag": 0.3}, "threshold_shift_V": -2.563, "largest_force_left_eV_per_angstrom": 0.114, "dopants": {"Ag": {"effective_coordination_number": 3.1, "oxygen_bond_angstrom": 2.228, "share_of_its_oxygens_on_Si": 0.86, "share_of_its_oxygens_on_Hf": 0.14}, "Ba": {"effective_coordination_number": 5.31, "oxygen_bond_angstrom": 2.686, "share_of_its_oxygens_on_Si": 0.48, "share_of_its_oxygens_on_Hf": 0.57}}, "Si_O_Si_bridges": 44, "oxygens_on_one_Si": 8, "O_O_bonds": 0}, "structure_from_the_learned_potentials": {"cell_angstrom": [10.5, 10.5, 29.0], "elements": "O O O O O Si O Si O O O O Si O Si O Si O Si O O O O Si O Si Si Si O Si O O O Si O Si Si O Si Si O O Si O O Si O Si O O O O O O O Si Si O O O O Si O O O O O O Si O O Si O O O O Hf O Hf Hf Hf Hf O O O O O O O Hf O O O O O O Hf O Hf Hf O O O O O O Hf O O O O Hf O Hf O O O Hf O Hf O O O O Hf O O O O O Hf Hf Hf O O Hf Hf O O Hf O Hf Hf Hf Ba O Ba O O Ag O O Ba O O Ba Ag Ba Ba", "tags": "111010001010100110011111111010010001111111010010001100111010000001000010112111222221212221211121221211112122112121212222221122122212111112112112111111111111111", "positions_angstrom": [[4.889, 1.443, 10.379], [2.563, 7.75, 9.794], [4.388, 3.56, 11.933], [7.817, 4.798, 7.843], [8.342, 3.077, 10.942], [1.522, 1.25, 6.093], [5.402, 3.393, 7.586], [4.64, 0.647, 6.224], [8.446, 0.482, 11.658], [2.52, 8.545, 5.273], [4.016, 4.644, 9.614], [1.077, 5.396, 6.573], [4.634, 0.27, 9.312], [9.558, 6.74, 7.804], [8.636, 4.002, 6.687], [9.427, 1.212, 9.345], [2.906, 7.629, 11.426], [3.071, 0.876, 5.979], [10.462, 2.067, 8.446], [1.668, 7.772, 12.401], [8.83, 7.841, 11.7], [7.556, 6.812, 9.526], [4.21, 1.168, 13.109], [8.856, 4.539, 11.444], [0.104, 1.924, 11.63], [10.036, 3.992, 14.311], [5.519, 9.052, 11.453], [1.106, 8.886, 5.99], [7.562, 5.456, 11.812], [4.436, 5.568, 5.591], [0.708, 10.421, 5.53], [0.811, 3.002, 9.454], [4.964, 9.688, 5.59], [10.241, 6.297, 6.385], [1.336, 2.779, 5.487], [7.456, 0.533, 13.02], [3.483, 4.669, 11.17], [8.161, 10.213, 14.22], [4.106, 1.923, 11.751], [9.153, 1.698, 10.9], [3.653, 6.187, 11.65], [9.45, 5.187, 10.027], [2.011, 4.146, 6.119], [0.667, 4.974, 15.038], [1.316, 8.785, 7.617], [4.153, 4.334, 8.071], [2.558, 1.762, 11.198], [5.995, 3.208, 6.062], [0.04, 7.7, 5.607], [4.352, 5.691, 7.212], [9.858, 4.467, 12.693], [6.236, 9.993, 12.513], [7.597, 3.036, 5.956], [9.241, 5.176, 5.718], [3.104, 10.2, 9.162], [1.339, 2.762, 10.951], [7.621, 6.988, 11.218], [9.753, 3.099, 7.428], [6.142, 7.573, 11.491], [5.626, 4.54, 5.197], [3.855, 8.33, 7.511], [4.02, 8.399, 5.882], [4.667, 7.1, 5.146], [5.421, 1.825, 5.458], [1.115, 1.322, 7.638], [5.578, 9.547, 9.873], [2.792, 3.655, 7.473], [5.012, 0.698, 7.808], [2.661, 8.774, 8.534], [3.067, 4.83, 5.077], [1.923, 4.23, 11.364], [8.626, 5.834, 8.773], [0.558, 0.484, 18.172], [5.169, 1.672, 16.036], [2.156, 2.099, 23.921], [3.796, 5.594, 18.139], [3.786, 9.716, 19.751], [7.368, 6.052, 18.303], [7.406, 8.497, 23.494], [2.154, 5.91, 22.399], [0.406, 8.498, 23.497], [0.406, 3.246, 23.496], [7.406, 7.024, 22.106], [3.727, 3.063, 18.128], [0.405, 9.748, 21.912], [2.177, 6.801, 16.449], [0.406, 1.775, 22.107], [5.657, 7.352, 23.92], [0.406, 4.498, 21.914], [5.345, 6.959, 17.966], [9.154, 9.791, 23.868], [6.212, 8.464, 19.272], [2.178, 5.783, 20.261], [3.825, 8.249, 18.301], [9.155, 2.099, 23.92], [9.173, 3.42, 19.262], [3.906, 8.496, 23.498], [7.405, 1.774, 22.106], [2.172, 4.728, 16.435], [5.655, 5.91, 22.398], [5.591, 3.226, 19.863], [8.682, 4.332, 15.146], [5.799, 5.86, 20.233], [3.75, 0.498, 18.184], [2.155, 7.35, 23.923], [9.166, 0.531, 20.289], [5.654, 0.661, 22.396], [9.155, 7.35, 23.922], [3.457, 4.097, 15.186], [0.382, 8.167, 18.198], [3.903, 4.496, 21.915], [7.411, 10.247, 19.672], [7.405, 9.747, 21.911], [2.036, 7.123, 18.533], [3.904, 9.746, 21.913], [1.344, 2.889, 17.037], [2.153, 9.792, 23.871], [2.155, 0.661, 22.397], [0.406, 7.024, 22.107], [9.156, 0.662, 22.395], [5.655, 2.101, 23.921], [5.655, 4.542, 23.873], [6.88, 3.392, 17.629], [9.135, 5.835, 20.315], [7.405, 3.246, 23.497], [3.906, 1.774, 22.108], [8.816, 8.671, 19.587], [3.905, 7.023, 22.11], [7.403, 4.497, 21.913], [2.152, 4.541, 23.874], [7.287, 4.192, 19.398], [9.156, 5.911, 22.398], [5.454, 1.923, 17.905], [0.755, 5.395, 18.127], [5.561, 0.387, 20.275], [2.12, 1.741, 18.528], [3.809, 4.306, 19.746], [9.155, 4.54, 23.87], [2.193, 0.519, 20.275], [0.296, 4.446, 19.795], [5.656, 9.792, 23.87], [0.298, 9.634, 19.617], [7.62, 7.173, 19.961], [3.906, 3.246, 23.498], [2.537, 1.793, 14.839], [1.942, 3.235, 19.911], [9.191, 2.003, 16.768], [7.002, 1.99, 13.338], [0.005, 2.464, 14.437], [2.046, 7.205, 14.418], [2.066, 8.568, 20.028], [3.956, 8.824, 11.809], [5.748, 9.775, 15.348], [7.073, 0.552, 17.922], [5.889, 7.392, 16.231], [10.258, 9.397, 12.81], [5.562, 7.236, 8.694], [9.409, 6.498, 16.554], [6.04, 3.847, 14.635]]}, "structure_after_r2SCAN": {"cell_angstrom": [10.5, 10.5, 29.0], "elements": "O O O O O Si O Si O O O O Si O Si O Si O Si O O O O Si O Si Si Si O Si O O O Si O Si Si O Si Si O O Si O O Si O Si O O O O O O O Si Si O O O O Si O O O O O O Si O O Si O O O O Hf O Hf Hf Hf Hf O O O O O O O Hf O O O O O O Hf O Hf Hf O O O O O O Hf O O O O Hf O Hf O O O Hf O Hf O O O O Hf O O O O O Hf Hf Hf O O Hf Hf O O Hf O Hf Hf Hf Ba O Ba O O Ag O O Ba O O Ba Ag Ba Ba", "tags": "111010001010100110011111111010010001111111010010001100111010000001000010112111222221212221211121221211112122112121212222221122122212111112112112111111111111111", "positions_angstrom": [[4.752, 1.476, 10.38], [2.574, 7.719, 9.748], [4.288, 3.546, 11.941], [7.817, 4.798, 7.843], [8.178, 3.04, 10.808], [1.522, 1.25, 6.093], [5.402, 3.393, 7.586], [4.64, 0.647, 6.224], [8.321, 0.484, 11.604], [2.52, 8.545, 5.273], [3.98, 4.634, 9.615], [1.077, 5.396, 6.573], [4.577, 0.298, 9.311], [9.558, 6.74, 7.804], [8.636, 4.002, 6.687], [9.396, 1.196, 9.294], [2.832, 7.616, 11.393], [3.071, 0.876, 5.979], [10.462, 2.067, 8.446], [1.52, 7.772, 12.253], [8.712, 7.81, 11.818], [7.59, 6.867, 9.499], [4.089, 1.133, 13.129], [8.689, 4.486, 11.359], [-0.034, 1.954, 11.571], [9.752, 3.942, 14.218], [5.427, 9.044, 11.441], [1.106, 8.886, 5.99], [7.406, 5.424, 11.673], [4.436, 5.568, 5.591], [0.708, 10.421, 5.53], [0.804, 3.006, 9.439], [4.964, 9.688, 5.59], [10.241, 6.297, 6.385], [1.336, 2.779, 5.487], [7.357, 0.526, 12.995], [3.408, 4.664, 11.168], [8.093, 10.216, 14.175], [3.986, 1.91, 11.787], [9.034, 1.686, 10.832], [3.58, 6.182, 11.646], [9.406, 5.141, 10.007], [2.011, 4.146, 6.119], [0.301, 5.009, 14.906], [1.316, 8.785, 7.617], [4.153, 4.334, 8.071], [2.427, 1.761, 11.267], [5.995, 3.208, 6.062], [0.04, 7.7, 5.607], [4.352, 5.691, 7.212], [9.674, 4.402, 12.594], [6.147, 9.973, 12.498], [7.597, 3.036, 5.956], [9.241, 5.176, 5.718], [3.053, 10.22, 9.134], [1.24, 2.785, 10.968], [7.546, 6.988, 11.202], [9.753, 3.099, 7.428], [6.048, 7.565, 11.391], [5.626, 4.54, 5.197], [3.855, 8.33, 7.511], [4.02, 8.399, 5.882], [4.667, 7.1, 5.146], [5.421, 1.825, 5.458], [1.115, 1.322, 7.638], [5.51, 9.578, 9.875], [2.792, 3.655, 7.473], [5.012, 0.698, 7.808], [2.661, 8.774, 8.534], [3.067, 4.83, 5.077], [1.841, 4.253, 11.344], [8.626, 5.834, 8.773], [0.055, 0.533, 17.956], [4.714, 1.717, 15.943], [1.626, 2.186, 23.689], [3.301, 5.624, 17.904], [3.243, 9.779, 19.529], [6.847, 6.103, 18.062], [6.876, 8.584, 23.262], [1.625, 5.998, 22.167], [-0.124, 8.585, 23.265], [-0.124, 3.334, 23.264], [6.876, 7.111, 21.874], [3.222, 3.106, 17.949], [-0.125, 9.836, 21.68], [1.707, 6.837, 16.26], [-0.123, 1.863, 21.874], [5.127, 7.439, 23.688], [-0.124, 4.586, 21.682], [4.821, 7.02, 17.738], [8.624, 9.878, 23.635], [5.725, 8.528, 19.016], [1.674, 5.861, 20.033], [3.315, 8.289, 18.124], [8.625, 2.186, 23.688], [8.676, 3.475, 19.045], [3.377, 8.584, 23.265], [6.875, 1.861, 21.874], [1.787, 4.723, 16.316], [5.125, 5.998, 22.166], [5.089, 3.313, 19.666], [8.352, 4.259, 14.98], [5.275, 5.95, 20.0], [3.196, 0.54, 17.949], [1.626, 7.437, 23.69], [8.638, 0.604, 20.046], [5.125, 0.748, 22.164], [8.626, 7.437, 23.69], [3.027, 4.05, 15.038], [-0.144, 8.233, 17.952], [3.374, 4.584, 21.683], [6.9, 10.282, 19.458], [6.875, 9.835, 21.678], [1.509, 7.199, 18.322], [3.374, 9.834, 21.681], [0.846, 2.95, 16.866], [1.623, 9.879, 23.638], [1.625, 0.749, 22.165], [-0.124, 7.112, 21.875], [8.626, 0.749, 22.163], [5.126, 2.188, 23.689], [5.125, 4.63, 23.64], [6.386, 3.397, 17.451], [8.606, 5.884, 20.072], [6.876, 3.333, 23.265], [3.376, 1.862, 21.875], [8.31, 8.72, 19.393], [3.375, 7.11, 21.878], [6.874, 4.585, 21.681], [1.623, 4.629, 23.641], [6.801, 4.264, 19.187], [8.626, 5.998, 22.165], [4.962, 1.943, 17.841], [0.253, 5.461, 17.913], [5.034, 0.5, 19.987], [1.598, 1.804, 18.352], [3.291, 4.378, 19.549], [8.625, 4.627, 23.638], [1.671, 0.59, 20.061], [-0.223, 4.515, 19.579], [5.126, 9.879, 23.637], [-0.242, 9.69, 19.396], [7.098, 7.221, 19.725], [3.376, 3.333, 23.266], [2.256, 1.686, 14.841], [1.424, 3.313, 19.717], [8.734, 1.987, 16.577], [6.846, 1.956, 13.339], [-0.26, 2.42, 14.315], [1.735, 7.238, 14.275], [1.524, 8.645, 19.805], [3.868, 8.814, 11.791], [5.529, 9.917, 15.284], [6.576, 0.548, 17.685], [5.348, 7.469, 16.003], [10.184, 9.474, 12.804], [5.547, 7.245, 8.736], [9.007, 6.521, 16.305], [5.663, 3.785, 14.626]]}, "run_times": ["melt and quench of 2 cells with the learned potential PET-MAD, 64 runs (159 atoms): 2,078 to 5,082 s each on 4 vCPUs (AMD EPYC, Intel Xeon).", "r²SCAN relaxation, 126 runs (159 atoms): 127 to 819 s each on 16 vCPUs (AMD EPYC, Intel Xeon).", "HSE06 single point, 4 runs (159 atoms): 568 to 1,014 s each on 16 vCPUs (AMD EPYC, Intel Xeon)."]}